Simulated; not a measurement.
{"formula": "Y4Si2O7S3", "space_group": "I4_1/amd", "property": "point defect", "of": {"defect": "N on O's site", "site": ["O", "8e", 0, 0.25, 0.1482]}, "method": {"name": "HSE06 supercell at one k-point, with the atoms held where r²SCAN left them after a search in PBEsol, and corrected for its size", "program": "VASP 6.6.1, with our DFT code for the band gap and the permittivities, and pydefect 0.10.1 for the correction", "known_error": "Only two deep acceptors' levels were checked, which were 0.06 and 0.13 eV deeper than measured; it binds localised holes less deeply than our study in r²SCAN, by up to 2 eV in the widest gaps."}, "notes": ["Only the nearest neighbours are listed, so longer bonds may be left out.", "The remaining notes are on the crystal's structure and ground state.", "The gap in r²SCAN is typically 20 to 30% too narrow, by our tests."], "caution": "Some of these results are doubtful; see the notes after them.", "structure": {"origin_choice": 2, "cell": {"a": 11.674, "c": 13.638}, "sites": [["Y", "16g", 0.1718, 0.4218, 0.875], ["Y", "16h", 0, 0.0136, 0.3409], ["Si", "16h", 0, 0.1249, 0.0961], ["O", "8e", 0, 0.25, 0.1482], ["O", "16h", 0, 0.0178, 0.1738], ["O", "32i", 0.1224, 0.1089, 0.0415], ["S", "4a", 0, 0.75, 0.125], ["S", "4b", 0, 0.25, 0.375], ["S", "16f", 0.3535, 0, 0]], "relaxed_in": "r²SCAN", "starting_structure": "a measured one from the Crystallography Open Database"}, "values": {"host_band_gap_eV": 3.53, "stable_charges": [1, -1], "transition_levels": [{"charges": "+1/-1", "above_valence_band_eV": 0.99, "below_conduction_band_eV": 2.54}]}, "ground_state": {"method": "r²SCAN", "program": "our DFT code", "energy_above_hull_meV_per_atom": 0, "magnetic_order": "none"}, "notes_on_the_results": {"notes": ["Charges from +3 to −1 were calculated, in a supercell of 64 atoms whose images lie 10.7 Å apart. There, at one mean-value k-point, away from Γ, VASP relaxed 19 defect structures with PBEsol, and then, with r²SCAN, the best at each charge that the defect held. A relaxation stops, often at its first step in the second functional, once it is predicted to gain under 4 meV more in the first or 8 meV in the second, and that gain is counted. One that runs out of steps may have up to 50 meV left. The size correction (after Kumagai and Oba) uses a static permittivity of 16.4 to 19.5 by axis. Of three sites it is on the one that is lowest at a charge of −1, by 0.25 and 0.29 eV in PBEsol. Its other charges were started only there, and on another site its levels may differ.", "VASP then ran HSE06 on four of the defect's structures and on the perfect cell, with the atoms held. Those are the states that were stable in r²SCAN or might become so, and the hybrid hasn't tested any other charge. The valence-band top is the perfect cell's highest level, moved by r²SCAN's step from its k-point to the true top, and the gap of 3.5 eV is HSE06's by our DFT code.", "As the Fermi level rises through the gap, the defect's charge goes from +1 to −1. (+1/−1) lies 0.99 eV above the valence-band top and 2.54 eV below the conduction-band bottom. It takes more than one electron at once (negative U), and there the charge 0 lies 0.46 eV higher.", "Counting from the valence-band top, the study from r²SCAN's energies, in the same gap, has (+1/0) at 0.75 eV; (0/−1) at 0.92 eV. That study's energy at a charge of 0 isn't plain r²SCAN's, whose self-interaction tends to spread a carrier. The trapped hole's energy is taken from its orbital, as calculated in the same structure without that carrier.", "At a charge of −1, it has 2 Si at 1.64 Å and 1 Y at 2.40 Å, where O had 2 Si at 1.62 Å, and lies 0.4 Å off the site. At a charge of +1, it has 2 Si at 1.75 Å and 1 S at 1.77 Å, where O had 2 Si at 1.62 Å, and lies 0.4 Å off the site, and one S atom has moved 0.9 Å towards the defect's site.", "With self-interaction taken out, the study in r²SCAN traps a hole 0.92 eV from the valence-band top, at a charge of 0. Methods can differ by half an eV or more on such a carrier, even on one structure.", "HSE06 often makes so wide a gap too narrow, by a few tenths of an eV or, in the widest, by over 2 eV, so levels may lie further from one edge or both than is given, and one just inside the true gap may be missed."]}, "run_times": {"this_property": ["Our DFT code, r²SCAN single point (64 atoms, 16 k-points): 24 s on 4 vCPUs (Intel Xeon 6975P-C).", "Our DFT code, HSE06 single point with band energies (64 atoms, 16 k-points, bands at 1 k-point): 4.5 min on 32 vCPUs (AMD EPYC).", "Our DFT code, r²SCAN single point with band energies (64 atoms, 3×3×3 k-mesh, bands at 4 k-points): 14 s on 16 vCPUs (AMD EPYC).", "Our DFT code, r²SCAN DFPT Γ-point phonons, permittivity and Born charges with their ground state (64 atoms, 16 k-points, further k-points of its own for the field's response): 3.7 min on 16 vCPUs (AMD EPYC).", "pydefect, finite-size charge corrections, 35 runs: 2 to 4 s each on 4 vCPUs (AMD EPYC), summing to 83 s.", "Its runs, timed or not, include those on the perfect crystal, and the semilocal search for the defect's structures."]}}